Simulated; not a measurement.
{"formula": "SrGeO3", "space_group": "C2/c", "property": "orbital make-up of the electronic states", "method": {"name": "r²SCAN, with Löwdin's projections of the states", "program": "our DFT code", "known_error": "In our tests on 61 crystals, our DFT code and VASP agreed within 0.05 eV on a centre and 1 point on a share nine times in ten, but another choice of orbitals often changes a share by 10 to 60% of itself, and typically moves a centre by 0.1 eV, or by 0.3 for an early metal's d and 0.7 for a metal's p."}, "notes": ["Our DFT code projects the states on free atoms' orbitals, made orthogonal by Löwdin's method, and our own script averages over energy, so counts and shares are approximate.", "A shell's centre is the mean energy of the middle 80% of its filled states, over all its element's atoms, and its marks are the means around their 10% and 90% points. Its count includes its share of the bonds, so a formally empty shell has one too.", "What a shell has below the lowest energy that is counted, as in the 2s bands of N, O and F, is left out, so its count can be short.", "Energies are from the valence-band top, and states are counted down to −12 eV, or −17 for Ge 4s. A shell may have gaps between its marks, so its centre is a mean and needn't be a level. Weight in a distant band can pull a mark far out, and the centre too.", "The shares of the highest filled and the lowest empty state are means over any states that are degenerate with them. Those within 0.3 eV can differ, since a flatter band nearby can outweigh that state.", "The empty d shell of Sr is projected on for the shares, and not for the counts.", "The d shell of Sr is wide enough to take in part of the neighbours' states, so its weight in the filled states can be too high.", "The remaining notes are on the crystal's structure and ground state.", "The gap in r²SCAN is typically 20 to 30% too narrow, by our tests."], "caution": "Some of these results are doubtful; see the notes after them.", "values": {"filled_shells": {"Ge 4s": {"electrons_per_atom": 0.6, "centre_eV": -6.56, "lower_mark_eV": -10.8, "upper_mark_eV": -4.1}, "Ge 4p": {"electrons_per_atom": 1.0, "centre_eV": -3.38, "lower_mark_eV": -5.6, "upper_mark_eV": -1.3}, "O 2p": {"electrons_per_atom": 5.1, "centre_eV": -1.62, "lower_mark_eV": -4.8, "upper_mark_eV": -0.3}}, "shares_within_0.3_eV_of_the_valence_band_top_percent": {"O 2p": 96, "Sr 4d": 2, "the rest": 2}, "shares_within_0.3_eV_of_the_conduction_band_bottom_percent": {"Ge 4s": 16, "O 2p": 13, "Ge 4p": 1, "the rest": 70}, "shares_of_the_highest_filled_state_percent": {"O 2p": 98, "the rest": 1}, "shares_of_the_lowest_empty_state_percent": {"Ge 4s": 15, "O 2p": 10, "Ge 4p": 1, "the rest": 74}}, "structure": {"cell": {"a": 12.562, "b": 7.273, "c": 11.265, "beta": 111.34}, "sites": [["Sr", "4c", 0.25, 0.25, 0], ["Sr", "8f", 0.0858, 0.2437, 0.4993], ["Ge", "4e", 0, 0.8433, 0.25], ["Ge", "8f", 0.1295, 0.4525, 0.2463], ["O", "4e", 0, 0.3504, 0.25], ["O", "8f", 0.0506, 0.0612, 0.899], ["O", "8f", 0.1161, 0.3011, 0.7486], ["O", "8f", 0.1251, 0.4066, 0.0951], ["O", "8f", 0.2276, 0.4038, 0.3944]], "relaxed_in": "r²SCAN", "starting_structure": "a measured one from the Crystallography Open Database"}, "ground_state": {"method": "r²SCAN", "program": "our DFT code", "energy_above_hull_meV_per_atom": 0, "magnetic_order": "none"}, "notes_on_the_results": {"notes": ["The rest of the states lies in shells that aren't named, such as most elements' outer s, or in no orbital, as between the atoms. At the conduction-band bottom it is so large that the named shells are a poor description. Most metals' empty p shells aren't projected on, so their neighbours' counts and shares take in part of that weight."]}, "run_times": {"this_property": ["Our DFT code, r²SCAN single point with density of states, 2 runs (30 atoms, 48 k-points, 486-point k-mesh for the density of states): 94 s to 2.0 min each on 16 vCPUs.", "Of these, the runs added for the analysis of the shells used 32 vCPU-minutes.", "Of these, the runs added for the analysis of the band edges used 25 vCPU-minutes."]}}